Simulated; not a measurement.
{"series": "exchange with a surface group, as the crystal changes (reaction: H₂(g) + Cl* → H* + HCl(g); face: (0001); cover of the other sites: H; other atom's group: H)", "what_changes": "the crystal", "about": "These values are gathered from the members' own records, and the series may have further members that aren't given here. A pair of members is compared in the methods that have both. The methods disagree on it if two put it in opposite orders, each by more than any stated margin, and it's otherwise too close to tell if one is within that margin. Signs are counted likewise. A percentage is null where the mean size is within the margin. Agreement between methods doesn't show that they're right.", "quantities": [{"quantity": "the largest rise on the whole way from the reactants to the products, any desorption included, in eV", "methods_and_checks": [{"for": ["4H-SiC, at a surface Si atom"], "about": "Plane-wave PAW DFT on slabs in the DFT code, with no zero-point terms. A learned potential proposed the structures, r²SCAN+rVV10 converged them, and any other method is a single point on those. This sort of step hasn't been checked against measurements. Where 17 of our saddles' energies from the gas were set against experiments, mostly for small molecules on silicon and metals, r²SCAN+rVV10 was off by 0.38 eV on average (70% of their mean size), and too low in 16. On the same structures the error was 0.30 eV (55%) in rev-vdW-DF2, 0.28 eV (51%) in RPBE. RPBE has no dispersion term, so can put a state that dispersion binds, as it does a large adsorbed molecule, far too high. The methods' agreement is therefore also counted without it. A value “on a cluster” is a hybrid's on the slab, corrected to the named method on a cluster that is cut from it, and so isn't independent of that hybrid's."}, {"for": ["AlN, at a surface Al atom, with one top atom in four uncovered", "GaN, at a surface Ga atom, with one top atom in four uncovered", "InN, at a surface In atom, with one top atom in four uncovered"], "about": "Plane-wave PAW DFT on slabs in the DFT code, with no zero-point terms. A learned potential proposed the structures, r²SCAN+rVV10 converged them, and any other method is a single point on those. This sort of step hasn't been checked against measurements. Where 17 of our saddles' energies from the gas were set against experiments, mostly for small molecules on silicon and metals, r²SCAN+rVV10 was off by 0.38 eV on average (70% of their mean size), and too low in 16. On the same structures the error was 0.30 eV (55%) in rev-vdW-DF2, 0.28 eV (51%) in RPBE. RPBE has no dispersion term, so can put a state that dispersion binds, as it does a large adsorbed molecule, far too high. The methods' agreement is therefore also counted without it."}], "members": [{"member": "4H-SiC, at a surface Si atom", "r²SCAN+rVV10": 2.59, "CCSD(T) on a cluster": 2.9, "HSE06-D3(BJ)": 2.58, "rev-vdW-DF2": 2.5, "RPBE": 2.59, "ωB97M-V": 2.82}, {"member": "AlN, at a surface Al atom, with one top atom in four uncovered", "note": "No path was found."}, {"member": "GaN, at a surface Ga atom, with one top atom in four uncovered", "note": "No path was found."}, {"member": "InN, at a surface In atom, with one top atom in four uncovered", "note": "No saddle was found.", "r²SCAN+rVV10": 1.58, "HSE06-D3(BJ)": 1.56, "rev-vdW-DF2": 1.45, "RPBE": 1.11, "ωB97M-V": 1.56}], "agreement": {"margin": 0.03, "all methods but CCSD(T) on a cluster and RPBE": {"on_each_member's_sign": {"agree": 2, "disagree": 0}, "on_each_pair's_order": {"agree": 1, "disagree": 0}}, "all methods": {"on_each_member's_sign": {"agree": 2, "disagree": 0}, "on_each_pair's_order": {"agree": 1, "disagree": 0}}, "HSE06-D3(BJ) against r²SCAN+rVV10": {"on_each_member's_sign": {"agree": 2, "disagree": 0}, "on_each_pair's_order": {"agree": 1, "disagree": 0}, "mean_difference": -0.015, "mean_absolute_difference_as_percent_of_the_mean_size": 0.7, "mean_absolute_difference_in_changes_between_members_as_percent_of_their_mean_size": 1.0}, "rev-vdW-DF2 against r²SCAN+rVV10": {"on_each_member's_sign": {"agree": 2, "disagree": 0}, "on_each_pair's_order": {"agree": 1, "disagree": 0}, "mean_difference": -0.11, "mean_absolute_difference_as_percent_of_the_mean_size": 5.3, "mean_absolute_difference_in_changes_between_members_as_percent_of_their_mean_size": 4.0}, "ωB97M-V against r²SCAN+rVV10": {"on_each_member's_sign": {"agree": 2, "disagree": 0}, "on_each_pair's_order": {"agree": 1, "disagree": 0}, "mean_difference": 0.105, "mean_absolute_difference_as_percent_of_the_mean_size": 6.0, "mean_absolute_difference_in_changes_between_members_as_percent_of_their_mean_size": 24.8}, "RPBE against r²SCAN+rVV10": {"on_each_member's_sign": {"agree": 2, "disagree": 0}, "on_each_pair's_order": {"agree": 1, "disagree": 0}, "mean_difference": -0.235, "mean_absolute_difference_as_percent_of_the_mean_size": 11.3, "mean_absolute_difference_in_changes_between_members_as_percent_of_their_mean_size": 46.5}}}, {"quantity": "the adsorption energy, in eV", "methods_and_checks": [{"for": ["4H-SiC, at a surface Si atom"], "about": "Plane-wave PAW DFT on slabs in the DFT code, with no zero-point terms. A learned potential proposed the structures, r²SCAN+rVV10 converged them, and any other method is a single point on those. This sort of step hasn't been checked against measurements. Where 17 of our saddles' energies from the gas were set against experiments, mostly for small molecules on silicon and metals, r²SCAN+rVV10 was off by 0.38 eV on average (70% of their mean size), and too low in 16. On the same structures the error was 0.30 eV (55%) in rev-vdW-DF2, 0.28 eV (51%) in RPBE. RPBE has no dispersion term, so can put a state that dispersion binds, as it does a large adsorbed molecule, far too high. The methods' agreement is therefore also counted without it. A value “on a cluster” is a hybrid's on the slab, corrected to the named method on a cluster that is cut from it, and so isn't independent of that hybrid's."}, {"for": ["GaN, at a surface Ga atom, with one top atom in four uncovered", "InN, at a surface In atom, with one top atom in four uncovered"], "about": "Plane-wave PAW DFT on slabs in the DFT code, with no zero-point terms. A learned potential proposed the structures, r²SCAN+rVV10 converged them, and any other method is a single point on those. This sort of step hasn't been checked against measurements. Where 17 of our saddles' energies from the gas were set against experiments, mostly for small molecules on silicon and metals, r²SCAN+rVV10 was off by 0.38 eV on average (70% of their mean size), and too low in 16. On the same structures the error was 0.30 eV (55%) in rev-vdW-DF2, 0.28 eV (51%) in RPBE. RPBE has no dispersion term, so can put a state that dispersion binds, as it does a large adsorbed molecule, far too high. The methods' agreement is therefore also counted without it."}], "members": [{"member": "4H-SiC, at a surface Si atom", "r²SCAN+rVV10": -0.03, "CCSD(T) on a cluster": -0.04, "HSE06-D3(BJ)": -0.05, "rev-vdW-DF2": -0.04, "RPBE": 0.01, "ωB97M-V": -0.04}, {"member": "GaN, at a surface Ga atom, with one top atom in four uncovered", "r²SCAN+rVV10": -0.29, "HSE06-D3(BJ)": -0.3, "rev-vdW-DF2": -0.21, "RPBE": 0.02, "ωB97M-V": -0.31}, {"member": "InN, at a surface In atom, with one top atom in four uncovered", "r²SCAN+rVV10": -0.2, "HSE06-D3(BJ)": -0.21, "rev-vdW-DF2": -0.15, "RPBE": 0.0, "ωB97M-V": -0.23}], "agreement": {"margin": 0.03, "all methods but CCSD(T) on a cluster and RPBE": {"on_each_member's_sign": {"agree": 2, "disagree": 0, "too_close_to_tell": 1}, "on_each_pair's_order": {"agree": 3, "disagree": 0}}, "all methods": {"on_each_member's_sign": {"agree": 0, "disagree": 0, "too_close_to_tell": 3}, "on_each_pair's_order": {"agree": 0, "disagree": 0, "too_close_to_tell": 3}}, "HSE06-D3(BJ) against r²SCAN+rVV10": {"on_each_member's_sign": {"agree": 2, "disagree": 0, "too_close_to_tell": 1}, "on_each_pair's_order": {"agree": 3, "disagree": 0}, "mean_difference": -0.0133, "mean_absolute_difference_as_percent_of_the_mean_size": 7.7, "mean_absolute_difference_in_changes_between_members_as_percent_of_their_mean_size": 3.8}, "rev-vdW-DF2 against r²SCAN+rVV10": {"on_each_member's_sign": {"agree": 2, "disagree": 0, "too_close_to_tell": 1}, "on_each_pair's_order": {"agree": 3, "disagree": 0}, "mean_difference": 0.04, "mean_absolute_difference_as_percent_of_the_mean_size": 26.9, "mean_absolute_difference_in_changes_between_members_as_percent_of_their_mean_size": 34.6}, "ωB97M-V against r²SCAN+rVV10": {"on_each_member's_sign": {"agree": 2, "disagree": 0, "too_close_to_tell": 1}, "on_each_pair's_order": {"agree": 3, "disagree": 0}, "mean_difference": -0.02, "mean_absolute_difference_as_percent_of_the_mean_size": 11.5, "mean_absolute_difference_in_changes_between_members_as_percent_of_their_mean_size": 7.7}, "RPBE against r²SCAN+rVV10": {"on_each_member's_sign": {"agree": 0, "disagree": 0, "too_close_to_tell": 3}, "on_each_pair's_order": {"agree": 0, "disagree": 0, "too_close_to_tell": 3}, "mean_difference": 0.183, "mean_absolute_difference_as_percent_of_the_mean_size": 105.8, "mean_absolute_difference_in_changes_between_members_as_percent_of_their_mean_size": 103.8}}}, {"quantity": "the reaction energy, in eV", "methods_and_checks": [{"for": ["4H-SiC, at a surface Si atom"], "about": "Plane-wave PAW DFT on slabs in the DFT code, with no zero-point terms. A learned potential proposed the structures, r²SCAN+rVV10 converged them, and any other method is a single point on those. This sort of step hasn't been checked against measurements. Where 17 of our saddles' energies from the gas were set against experiments, mostly for small molecules on silicon and metals, r²SCAN+rVV10 was off by 0.38 eV on average (70% of their mean size), and too low in 16. On the same structures the error was 0.30 eV (55%) in rev-vdW-DF2, 0.28 eV (51%) in RPBE. RPBE has no dispersion term, so can put a state that dispersion binds, as it does a large adsorbed molecule, far too high. The methods' agreement is therefore also counted without it. A value “on a cluster” is a hybrid's on the slab, corrected to the named method on a cluster that is cut from it, and so isn't independent of that hybrid's."}, {"for": ["AlN, at a surface Al atom, with one top atom in four uncovered", "GaN, at a surface Ga atom, with one top atom in four uncovered", "InN, at a surface In atom, with one top atom in four uncovered"], "about": "Plane-wave PAW DFT on slabs in the DFT code, with no zero-point terms. A learned potential proposed the structures, r²SCAN+rVV10 converged them, and any other method is a single point on those. This sort of step hasn't been checked against measurements. Where 17 of our saddles' energies from the gas were set against experiments, mostly for small molecules on silicon and metals, r²SCAN+rVV10 was off by 0.38 eV on average (70% of their mean size), and too low in 16. On the same structures the error was 0.30 eV (55%) in rev-vdW-DF2, 0.28 eV (51%) in RPBE. RPBE has no dispersion term, so can put a state that dispersion binds, as it does a large adsorbed molecule, far too high. The methods' agreement is therefore also counted without it."}], "members": [{"member": "4H-SiC, at a surface Si atom", "r²SCAN+rVV10": 1.01, "CCSD(T) on a cluster": 0.98, "HSE06-D3(BJ)": 0.99, "rev-vdW-DF2": 0.97, "RPBE": 0.64, "ωB97M-V": 1.0}, {"member": "AlN, at a surface Al atom, with one top atom in four uncovered", "r²SCAN+rVV10": 1.64, "HSE06-D3(BJ)": 1.6, "rev-vdW-DF2": 1.54, "RPBE": 1.28, "ωB97M-V": 1.6}, {"member": "GaN, at a surface Ga atom, with one top atom in four uncovered", "r²SCAN+rVV10": 1.17, "HSE06-D3(BJ)": 1.16, "rev-vdW-DF2": 1.09, "RPBE": 0.85, "ωB97M-V": 1.14}, {"member": "InN, at a surface In atom, with one top atom in four uncovered", "r²SCAN+rVV10": 1.3, "HSE06-D3(BJ)": 1.26, "rev-vdW-DF2": 1.21, "RPBE": 1.02, "ωB97M-V": 1.23}], "agreement": {"margin": 0.03, "all methods but CCSD(T) on a cluster and RPBE": {"on_each_member's_sign": {"agree": 4, "disagree": 0}, "on_each_pair's_order": {"agree": 6, "disagree": 0}}, "all methods": {"on_each_member's_sign": {"agree": 4, "disagree": 0}, "on_each_pair's_order": {"agree": 6, "disagree": 0}}, "HSE06-D3(BJ) against r²SCAN+rVV10": {"on_each_member's_sign": {"agree": 4, "disagree": 0}, "on_each_pair's_order": {"agree": 6, "disagree": 0}, "mean_difference": -0.0275, "mean_absolute_difference_as_percent_of_the_mean_size": 2.1, "mean_absolute_difference_in_changes_between_members_as_percent_of_their_mean_size": 5.4}, "rev-vdW-DF2 against r²SCAN+rVV10": {"on_each_member's_sign": {"agree": 4, "disagree": 0}, "on_each_pair's_order": {"agree": 6, "disagree": 0}, "mean_difference": -0.0775, "mean_absolute_difference_as_percent_of_the_mean_size": 6.1, "mean_absolute_difference_in_changes_between_members_as_percent_of_their_mean_size": 9.4}, "ωB97M-V against r²SCAN+rVV10": {"on_each_member's_sign": {"agree": 4, "disagree": 0}, "on_each_pair's_order": {"agree": 6, "disagree": 0}, "mean_difference": -0.0375, "mean_absolute_difference_as_percent_of_the_mean_size": 2.9, "mean_absolute_difference_in_changes_between_members_as_percent_of_their_mean_size": 9.4}, "RPBE against r²SCAN+rVV10": {"on_each_member's_sign": {"agree": 4, "disagree": 0}, "on_each_pair's_order": {"agree": 6, "disagree": 0}, "mean_difference": -0.332, "mean_absolute_difference_as_percent_of_the_mean_size": 26.0, "mean_absolute_difference_in_changes_between_members_as_percent_of_their_mean_size": 15.3}}}]}